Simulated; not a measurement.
{"formula": "Cu3As4O6F6", "space_group": "I23", "property": "relaxed structure and formation energy", "method": {"name": "r²SCAN+U (U = 3 eV on Cu)", "program": "dft", "known_error": "On oxides, oxysalts and halides of mono- and divalent Cu in our tests, each left out of the fit of its elements' energies, it missed measured formation enthalpies by 0.02 eV per atom on average. Its competing phases and elements may have used any of our builds. Put on one zero, their energies agreed within 0.13 meV per atom in nine of ten, but about one magnetic run in fifty ended in another state."}, "notes": ["A learned potential took the relaxation's first steps, and DFT finished it. No distortion of lower symmetry was looked for, except any that an order of spins or orbitals brings, so the crystal may be unstable against one.", "The hull is built from a list of measured and predicted phases of these elements, in the same method. Most of those were relaxed by a learned potential and then loosely by DFT, which in a few left the potential's cell as it was.", "The energies of the metals with a U, and of O₂, F₂ and Cl₂, each have a shift that is fitted to measured formation enthalpies.", "Its gap is called direct or indirect in the zone of the magnetic cell, which is twice as large as the crystal's primitive cell and folds its bands.", "In our tests on ten oxides and oxychlorides of divalent Cu, the gap in r²SCAN with a U missed measured ones by 0.4 eV on average, and was from 1.0 too narrow to 0.4 too wide.", "r²SCAN+U can choose the wrong magnetic order, or give one to a crystal that really has none.", "With a U, an order of the d orbitals can distort a crystal far more than it really does."], "caution": "Some of these results are doubtful; see the notes after them.", "values": {"formation_energy_eV_per_atom": -1.574, "energy_above_hull_meV_per_atom": 30, "band_gap_eV": 2.68, "gap_is_direct": false, "least_direct_gap_eV": 2.75, "density_g_per_cm3": 4.53, "volume_Å3_per_atom": 13.51, "magnetic_order": "antiferromagnetic", "kind_of_order_is_decided_in_this_method": true, "net_moment_μB_per_formula_unit": 0.0, "dimensions_of_bonding": 3, "is_polar": false, "nearest_neighbours_Å": {"As–O": 1.81, "Cu–F": 1.87}, "neighbours": {"Cu": "4 F (2 at 1.87 and 2 at 2.13 Å, the nearest two 180° apart) and 2 O at 2.10 Å [CuF₄O₂ octahedron, uneven bonds]", "As": "3 O at 1.81 Å [AsO₃ trigonal pyramid]", "O": "2 As at 1.81 Å (132° apart) and 1 Cu at 2.10 Å", "F": "2 Cu at 1.87 and 2.13 Å (180° apart)"}, "lowest_mixture_of_other_formulas": [{"formula": "CuAs2O4", "space_group": "P4_2/mbc", "share_of_atoms": 0.368, "formation_energy_eV_per_atom": -1.22, "structure_is_from": "the Materials Project"}, {"formula": "CuF2", "space_group": "P2_1/c", "share_of_atoms": 0.316, "formation_energy_eV_per_atom": -1.878, "structure_is_from": "the Materials Project"}, {"formula": "AsOF", "space_group": "Cc", "share_of_atoms": 0.316, "formation_energy_eV_per_atom": -1.779, "structure_is_from": "Alexandria"}], "energy_above_that_mixture_meV_per_atom": 30}, "structure": {"cell": {"a": 8.007}, "sites": [["Cu", "6b", 0, 0.5, 0.5], ["As", "8c", 0.1462, 0.1462, 0.1462], ["O", "12d", 0.2382, 0, 0], ["F", "12e", 0.2664, 0.5, 0]], "relaxed_in": "r²SCAN+U (U = 3 eV on Cu)", "before_relaxation": {"source": "a calculated one from the Alexandria database", "space_group": "I-43m", "cell": {"a": 8.063}, "sites": [["Cu", "6b", 0, 0.5, 0.5], ["As", "8c", 0.1478, 0.1478, 0.1478], ["O", "12e", 0.2416, 0, 0], ["F", "12d", 0.25, 0.5, 0]]}}, "notes_on_the_results": {"notes": ["The crystal's relaxation began in space group I-43m with 19 atoms in the primitive cell, and didn't keep that symmetry.", "Through its 2 O and 4 F, Cu shares corners with 4 Cu (Cu–F–Cu 180°) and 4 As. Through its 3 O, As shares corners with 3 Cu and 3 As (As–O–As 132°).", "The formation energy is relative to Cu's fitted energy, black As (not its usual form), O₂'s fitted energy and F₂'s fitted energy.", "No other structure of this formula was found to lie lower.", "Occupations of the d shells' natural orbitals, out of 1 for each spin, with U = 3 eV on Cu: Cu, majority 1.00 × 2, 0.99 × 2, 0.98 and minority 1.00 × 3, 0.99, 0.22.", "The electrons with a U may settle in several states, and this is the lowest that a search found in this cell. The orbitals with a U have less symmetry than the starting structure, and the atoms were free to follow."]}, "run_times": {"relaxation_and_ground_state": ["The learned potential PET-MAD, first guess at the structure, which DFT may not use (19 atoms): 15 s on 4 vCPUs (AMD EPYC).", "r²SCAN+U single point, 11 runs: from 9 s (19 atoms, 32 k-points, light settings) to 35 s (38 atoms, 16 k-points, spin-polarised, light settings) on 4 vCPUs (AMD EPYC), summing to 4.3 min.", "r²SCAN+U search for the lowest filling of the orbitals, 3 runs (spin-polarised, light settings): from 32 s (38 atoms, 2×2×2 k-mesh) to 4.5 min (19 atoms, 3×3×3 k-mesh) on 4 vCPUs (AMD EPYC), summing to 6.8 min.", "r²SCAN+U relaxation, 3 runs (19 atoms, 32 k-points, spin-polarised): from 21 s (2 steps) to 41 s (7 steps) on 4 vCPUs (AMD EPYC), summing to 91 s.", "r²SCAN+U relaxation, 2 runs (spin-polarised): 18 s (19 atoms, 6×6×6 k-mesh, 2 steps) and 47 s (38 atoms, 108 k-points, 4 steps) on 16 vCPUs (AMD EPYC).", "r²SCAN+U single point with band energies, 3 runs (38 atoms, 108 k-points, spin-polarised): from 39 s (bands at 12 k-points) to 72 s (bands at 32 k-points) on 16 vCPUs (AMD EPYC), summing to 2.7 min.", "Together these used 1.9 vCPU-hours."]}}